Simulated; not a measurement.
{"formula": "LaSn2", "space_group": "Cmmm", "property": "Raman spectrum", "method": {"name": "harmonic modes at Γ, from force constants by perturbation theory in r²SCAN", "program": "The DFT code, with our own scripts for the modes and their symmetries", "known_error": "In our tests on 8 metals, half of 23 measured Raman lines were met within 2.1%, but three were 13 to 15% off."}, "notes": ["The lines' areas aren't calculated.", "The k-points can move a metal's low modes far: in our tests a denser mesh raised one by half in one metal, and made a large imaginary one real in another.", "The values leave out spin–orbit coupling."], "caution": "Some of these results are doubtful; see the notes after them.", "values": {"lines_allowed_by_symmetry": 6, "strongest_line_cm-1": null, "strongest_line_percent_of_area": null, "strongest_line_efficiency_1e-9_per_cm_per_sr": null, "total_efficiency_1e-9_per_cm_per_sr": null, "lines": [{"frequency_cm-1": 72, "symmetry": "B3g", "kinetic_energy_and_motion": "Sn 57%, La 43%"}, {"frequency_cm-1": 92, "symmetry": "B1g", "kinetic_energy_and_motion": "La 76%, Sn 24%"}, {"frequency_cm-1": 105, "symmetry": "Ag", "kinetic_energy_and_motion": "Sn 58%, La 42%"}, {"frequency_cm-1": 119, "symmetry": "Ag", "kinetic_energy_and_motion": "La 58%, Sn 42%"}, {"frequency_cm-1": 127, "symmetry": "B3g", "kinetic_energy_and_motion": "La 57%, Sn 43%"}, {"frequency_cm-1": 157, "symmetry": "B1g", "kinetic_energy_and_motion": "Sn 76%, La 24%"}], "optical_modes_by_where_symmetry_allows_them": {"Raman": "2Ag + 2B1g + 2B3g", "infrared": "3B1u + 3B2u + 3B3u"}}, "structure": {"cell": {"a": 4.518, "b": 16.908, "c": 4.665}, "sites": [["La", "4i", 0, 0.3575, 0], ["Sn", "2a", 0, 0, 0], ["Sn", "2c", 0.5, 0, 0.5], ["Sn", "4j", 0, 0.1919, 0.5]], "relaxed_in": "r²SCAN", "starting_structure": "a calculated one from the Materials Project"}, "ground_state": {"method": "r²SCAN", "program": "dft", "energy_above_hull_meV_per_atom": 15, "magnetic_order": "none"}, "notes_on_the_results": {"notes": ["In r²SCAN the crystal has no gap, so any laser would be in resonance.", "A separate calculation of its harmonic spectrum, by frozen waves, found no imaginary mode at its own wavevectors."]}, "run_times": {"this_property": ["r²SCAN DFPT Γ-point phonons with their ground state (6 atoms, 540 k-points): 6.2 min on 16 vCPUs (Intel Xeon)."]}}